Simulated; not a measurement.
{"formula": "Ba5Bi2OS", "space_group": "P4/mmm", "property": "Bader charges", "method": {"name": "r²SCAN+rVV10, with Bader's analysis of the density", "program": "our DFT code", "known_error": "In our tests on over 100 crystals, our DFT code's and VASP's mean charges of an element differed by 0.01 e in the median, and by about 0.3 e at most, in perchlorates, where our DFT code's match a calculation with all the electrons."}, "notes": ["Sites are numbered by element in the order of the structure's list, and are given only where an element's atoms differ by 0.05 e or more.", "A Bader charge is not an oxidation state: in a salt it's usually smaller, and in an alloy it also counts how the atoms share the space.", "Our own script averages the atoms' charges, and gives any maximum of the density on a bond between two like atoms of a non-metal or metalloid to those atoms.", "The values leave out spin–orbit coupling.", "The remaining notes are on the crystal's structure and ground state.", "The ground state's two gaps alone don't show whether spin–orbit coupling has inverted the bands.", "Without spin–orbit coupling, the gap in r²SCAN+rVV10 of a compound of Pb, Bi or Po can be far wider than the real one, as it is in PbTe and Bi₂Te₃.", "With spin–orbit coupling a gap in r²SCAN+rVV10 is usually too narrow, unless the bands are inverted, so it needn't be nearer the real one than the gap without."], "structure": {"cell": {"a": 5.168, "c": 12.419}, "sites": [["Ba", "1a", 0, 0, 0], ["Ba", "2e", 0, 0.5, 0.5], ["Ba", "2h", 0.5, 0.5, 0.2436], ["Bi", "2g", 0, 0, 0.2889], ["O", "1d", 0.5, 0.5, 0.5], ["S", "1c", 0.5, 0.5, 0]], "relaxed_in": "r²SCAN+rVV10", "starting_structure": "a calculated one from the Alexandria database"}, "values": {"mean_charges_e": {"Ba": 1.33, "Bi": -1.84, "O": -1.48, "S": -1.52}, "charges_of_unlike_sites_e": {"Ba1": 1.45, "Ba2": 1.28, "Ba3": 1.33}, "mean_basin_volumes_Å3": {"Ba": 29.8, "Bi": 59.0, "O": 16.8, "S": 47.9}}, "ground_state": {"method": "r²SCAN+rVV10", "program": "our DFT code", "energy_above_hull_meV_per_atom": 73, "magnetic_order": "none"}, "run_times": {"this_property": ["Our DFT code, r²SCAN+rVV10 single point with Bader charges (9 atoms, 147 k-points): 23 s on 4 vCPUs (AMD EPYC)."]}}